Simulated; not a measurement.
{"formula": "Li2AgSn", "space_group": "Fm-3m", "property": "Mössbauer parameters", "of": {"nucleus": "119Sn"}, "method": {"name": "r²SCAN", "program": "dft", "known_error": "In our tests its isomer shifts missed 27 measured ones by 0.12 mm/s on average, and its splittings were typically a quarter off, and too large for tin(II)."}, "notes": ["The parameters are for atoms at rest. Velocities are for the γ ray of 23.87 keV.", "The isomer shift is against CaSnO₃ or SnO₂, from the density at the nucleus by a straight line that is fitted to the measured shifts of 27 sites. How well it ranks similar crystals hasn't been tested.", "The values leave out spin–orbit coupling.", "The remaining notes are on the crystal's structure and ground state.", "A real form can lie above another if it is made at high pressure or temperature. DFT can also misrank two forms, as r²SCAN puts rutile above anatase, and hcp Co above bcc."], "values": {"sites": {"Sn": {"isomer_shift_mm_per_s": 2.13, "quadrupole_splitting_mm_per_s": 0}}}, "structure": {"cell": {"a": 6.48}, "sites": [["Li", "8c", 0.25, 0.25, 0.25], ["Ag", "4a", 0, 0, 0], ["Sn", "4b", 0.5, 0.5, 0.5]], "relaxed_in": "r²SCAN", "starting_structure": "a calculated one from the Materials Project"}, "ground_state": {"method": "r²SCAN", "program": "dft", "energy_above_hull_meV_per_atom": 88, "magnetic_order": "none"}, "notes_on_the_results": {"notes": ["By Löwdin's projections, Sn's valence shell holds 1.59 s and 3.63 p electrons. These counts move charge from anions to cations, so they compare only between sites with like neighbours, and to about 0.03 electron. In a few test crystals an s electron was worth about +3.6 mm/s of shift, and a p electron −0.4.", "The remaining notes are on the crystal's structure and ground state.", "The crystal lies 88 meV per atom above another structure of this formula, a measured one (COD 1509448) in space group F-43m."]}, "run_times": {"this_property": ["r²SCAN single point with electric field gradients, 2 runs (4 atoms): 7 s (18×18×18 k-mesh) and 16 s (25×25×25 k-mesh) on 4 vCPUs (AMD EPYC).", "r²SCAN single point (4 atoms, 15×15×15 k-mesh): 6 s on 4 vCPUs (AMD EPYC).", "Together these used 1.9 vCPU-minutes."]}}